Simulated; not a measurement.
{"formula": "NiSe2", "space_group": "Pa-3", "property": "relaxed structure and ground state", "method": {"name": "vdW-DF-cx", "program": "VASP 6.6.1", "in_general": "The crystal is relaxed with density functional theory in VASP, a plane-wave PAW code, using vdW-DF-cx, a nonlocal van der Waals functional, with spin. DFT starts from a learned potential's guess (PET-MAD or PET-OMat) where that lies near the starting structure, and from the starting structure too where the guess goes far. A few collinear magnetic orders are tried wherever a moment survives, and the relaxation keeps the starting symmetry unless such an order lowers it. All this is at 0 K, for perfectly ordered crystals, without zero-point energy, spin–orbit coupling or a Hubbard U. VASP gives the energies, forces and stresses, and our own optimiser moves the atoms and the cell, with the stress corrected for the finite cutoff."}, "structure": {"cell": {"a": 5.861}, "sites": [["Ni", "4a", 0, 0, 0], ["Se", "8c", 0.3732, 0.3732, 0.3732]], "relaxed_in": "vdW-DF-cx", "starting_structure": "a measured one from the Crystallography Open Database", "before_relaxation": {"space_group": "Pa-3", "cell": {"a": 5.961}, "sites": [["Ni", "4a", 0, 0, 0], ["Se", "8c", 0.38, 0.38, 0.38]]}}, "values": {"volume_Å3_per_atom": 16.78, "density_g_per_cm3": 7.15, "formation_energy_eV_per_atom": -0.294, "band_gap_eV": 0.0, "magnetic_order": "none"}, "measured": ["Measured at an unlisted temperature: a = 5.961 Å (Adachi et al., Journal of the Physical Society of Japan 26, 631, 1969; COD 1537617). The relaxed volume is 5.0% smaller. In the measured cell, the relaxed fractional coordinates put every atom within 0.07 Å of its measured place. One Se atom's nearest Se in the measured crystal lies at 2.48 Å, and in the relaxed one those two lie 2.57 Å apart. Either the calculation or the measurement may be at fault, since published coordinates are often much less sure than the cell."], "notes_on_the_results": {"notes": ["Relaxed NiSe₂: space group Pa-3, 12 atoms in the primitive cell, 16.78 Å³ per atom, 7.15 g/cm³", "Neighbours: Ni has 6 Se at 2.43 Å [NiSe₆ octahedron, angles 85 to 95°]. Se has 3 Ni at 2.43 Å and 1 Se at 2.58 Å.", "Formation energy: −0.294 eV per atom, from ferromagnetic fcc Ni (space group Fm-3m) and trigonal Se (space group P3_121).", "Magnetism: no moments. No lower state came from starting with parallel or opposed spins.", "Band gap (vdW-DF-cx): none, so it is a metal. The density of states at the Fermi level, averaged over about 0.1 eV, is 0.49 per eV per atom."]}, "run_times": {"this_calculation": ["VASP, vdW-DF-cx single point, 7 runs (12 atoms): from 42 s (3×3×3 k-mesh, spin-polarised, light settings) to 4.8 min (128 k-points, spin-polarised, light settings) on 16 vCPUs, summing to 12 min.", "VASP, vdW-DF-cx single point, 3 runs (24 atoms, spin-polarised, light settings): from 4.6 min to 10 min (both of those: 64 k-points) on 32 vCPUs (AMD EPYC), summing to 20 min.", "The learned potential PET-OMat, finite-difference Hessian to precondition DFT's relaxation (12 atoms): 10 s on 4 vCPUs (AMD EPYC).", "VASP, vdW-DF-cx relaxation (12 atoms, 5×5×5 k-mesh, 4 steps): 3.9 min on 16 vCPUs (AMD EPYC).", "VASP, vdW-DF-cx single point with band energies (12 atoms, 250 k-points, bands at 65 k-points): 4.2 min on 16 vCPUs (Intel Xeon).", "Together these used 16 vCPU-hours."]}}